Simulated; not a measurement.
{"property": "capture of carriers at a defect's level", "host": "4H-SiC", "formula": "SiC", "space_group": "P6_3mc", "defect": "Sc on a site of Si next to vanadium (V, which isn't a vacancy) on a site of Si", "symbol": "Sc_Si–V_Si", "level": "(0/-1)", "lies_on": "the quasi-cubic site of Si and the quasi-cubic site of Si", "series": ["Capture at the levels of Sc_Si–V_Si in 4H-SiC", "Capture at the (0/-1) level of Sc_Si in 4H-SiC, alone and with a neighbouring defect", "Capture at the (0/-1) level of V_Si in 4H-SiC, alone and with a neighbouring defect"], "method": "Every value is calculated by DFT, and not measured, in our plane-wave PAW DFT code. Each is under its method's name: the screened hybrid HSE06; DD-r²SCAN, which is r²SCAN with a share of 1/ε∞ = 0.151 of unscreened exact exchange; the middle-range hybrid HISS; or plain r²SCAN, whose gap is too narrow. The cell has 160 sites, on r²SCAN's lattice, with a shifted 2×2×2 k-mesh and smooth cutoffs centred on 390 eV (HSE06, DD-r²SCAN, HISS and r²SCAN). Each charge's start came from a search of many sites, shapes and spins in r²SCAN and HSE06, on an earlier build. HSE06 relaxed those starts. To find two states that a downhill path joins, one charge's structure is then given the other charge and relaxed. Each method relaxed both states at those spins, and followed each along the line through the minima, with closed shells kept unpolarised. Lower electronic states were searched for at both minima's structures, and not at the other points. The points take a looser SCF tolerance than the default, which moved a test's energy by under 0.2 meV. Where the carrier leaves its orbital on the defect, the difference of the two curves is extended as a straight line. Levels have Kumagai and Oba's correction (Phys. Rev. B 89, 195205), and count from that method's own band edges. The ions beyond the cell are added, as a second vibration that a point charge displaces, to the relaxation energies, Huang–Rhys factors, light, barriers and cross-sections. Cross-sections follow Alkauskas, Yan and Van de Walle (Phys. Rev. B 90, 075202), on each method's anharmonic curves. All take HSE06's electron–phonon coupling with the bands within 26 meV of the edge, uncorrected for the cell's charge, and a point charge's Sommerfeld factor at HSE06's harmonic mean mass. That analysis is by our own code. There is no spin–orbit coupling, dispersion term, vibrational entropy or narrowing of the gap by vibrations.", "lab_check": {"result": "This kind missed most of the marks that were set before it was compared with measurements. Only its levels passed. The figures are HSE06's, mostly for Si, Ge and GaN, and no gate oxide or silicon nitride was checked.", "levels": "Passed in HSE06 and DD-r²SCAN, and missed in the other two. 55 of 57 were found, and missed by 0.13 eV on average (10% of the gap), and by up to 0.67. DD-r²SCAN's missed by 0.13, HISS's by 0.18 and r²SCAN's by 0.28. Differences within a host missed by 0.14 eV, which is 90% of their mean size, though those over 0.2 eV had the right sign in 93% of pairs. The only three in oxides (Ga₂O₃ and ZnO) were all about 0.4 eV too shallow (34 to 71% of their depth). HSE06's gaps of GaN and AlN are 8% too narrow, and the other hybrids' 5 to 16% too wide. Oxides' gaps may be further off.", "relaxation_energies": "Missed. 20 were too large by 0.17 eV on average (53% of the measured mean), as an offset and not a factor, and the other hybrids' were larger still. In GaN about 0.07 eV of that comes from how the measured ones are defined. Changes within a host were good to 28%, and those over 0.1 eV had the right sign in 96% of pairs. Ten phonon energies were 37% too low, largely as they leave out the ions beyond the cell.", "light": "Missed. All 16 energies were too low, by 0.45 eV on average (17%; DD-r²SCAN's missed by 12% and HISS's by 11%) and by up to 1.3 in ZnO, though changes over 0.2 eV within a host all had the right sign. Ten widths in GaN were within 11% on average, but their order was unreliable.", "cross_sections": "Missed badly. 30 of 44 got a value. The 16 that release under three times their relaxation energy were off by a median factor of 10, and by up to 10⁵. The other 14 were off by a median factor of about 6,000, and by up to 10¹⁰ or more, nearly all too low, as were all 7 at attractive centres.", "barriers": "Missed. The cross-sections' own had a value for only 11, which missed by 0.02 eV on average, or as much as their size. Of the 16 classical barriers on the curves, 8 were under 0.1 eV, and the rest were 0.12 to 2.3 eV. So a high barrier or a small cross-section here doesn't show that the real capture is slow."}, "known_error": "A random sample, of 69 levels of 25 defects, was repeated in HSE06 in a cell about twice as large, at one k-point. In gaps over 2 eV the levels moved by 0.3% of the gap on average, the relaxation energies by 1.5% of their mean and the barriers by 5% of theirs. In narrower gaps those were 1.3%, 7% and 27%, the last mostly in a few cases. Cross-sections typically moved under twofold, but at worst by over 10⁵ (in Ge). By the later, fuller set of those repeats, about one in nine distances between the minima, and one in seven Huang–Rhys factors, moved by 10% or more. Searching 26 crossings in all coordinates changed their barriers by about 20% of their mean, and lowered 5 by over 0.1 eV. In a small cell, VASP's HSE06 repeated 172 sums of the two relaxation energies to 0.3% of their mean in the wider gaps, and to 0.5% in the narrower. In one more it ended in another electronic state, and was 55% higher. A barrier that rests on an extended curve is rough. Searching 61 defects again, with three times the random moves, found a lower state at 7 of their 183 stable charges (4%).", "definitions": "Q is the mass-weighted distance along the straight line from the higher charge's minimum (x = 0) to the lower's (x = 1). A charge's relaxation energy is its energy at the other's structure above its own minimum. Its phonon energy is from the cell's curvature along Q about that minimum, and its Huang–Rhys factor counts the phonons in its relaxation. A barrier on the curves is the least classical energy at which the two states meet, with the carrier at its band's edge. Tunnelling or a crossing off the line can make a real activation energy far lower, and a repulsive centre's field adds to it. Marcus's is (released − λ)²/4λ, for the mean relaxation energy λ, where the two are within twofold. A capture is inverted if it releases more than the final charge's relaxation energy. Light's energies are vertical ones, between the level and that band's edge. They're given where they lie in the gap and both charges keep the carrier on the defect, and don't show that it glows. A width is at half height, for a Gaussian. It takes one vibration along the line for all those in the cell, and so is narrower than they would give wherever soft and stiff ones both take part. A cross-section is for direct capture by many phonons alone, into one final structure, and is the coefficient over √(3kT/m), with the density-of-states mass. It leaves out capture through excited or hydrogen-like states, other vibrations, Auger capture and light, so a real one can be far larger. The carrier is taken to be in its band, though many oxides trap holes by themselves. A host's atom between the sites, with an empty site beside it, has sometimes just swung aside by about 1 Å, with its bonds whole. A small v is a vacancy.", "notes_with_values_in_HSE06_unless_they_name_another_method": ["Some of these results are doubtful; see the notes after them."], "band_gap_eV": {"HSE06": 3.14, "DD-r²SCAN": 3.5, "HISS": 3.68, "r²SCAN": 2.61}, "level_above_valence_band_eV": {"HSE06": 1.58, "DD-r²SCAN": 1.71, "HISS": 1.55, "r²SCAN": 1.47}, "distance_between_the_minima_u½Å": {"HSE06": 0.6, "DD-r²SCAN": 0.6, "HISS": 0.63, "r²SCAN": 0.57}, "longest_move_of_an_atom_Å": {"HSE06": 0.07, "DD-r²SCAN": 0.07, "HISS": 0.08, "r²SCAN": 0.06}, "part_of_each_relaxation_energy_from_ions_beyond_the_cell_eV": 0.09, "states": [{"charge": 0, "net_spin_μB": 0, "structure_in_HSE06": "One Sc lies on a 4-fold site of Si, with 4 C at 2.10 to 2.15 Å. Those two atoms are 3.10 Å apart.", "relaxation_energy_eV": {"HSE06": 0.36, "DD-r²SCAN": 0.36, "HISS": 0.4, "r²SCAN": 0.31}, "phonon_energy_meV": {"HSE06": 80, "DD-r²SCAN": 80, "HISS": 82, "r²SCAN": 77}, "Huang_Rhys_factor": {"HSE06": 4.1, "DD-r²SCAN": 4.1, "HISS": 4.5, "r²SCAN": 3.7}}, {"charge": -1, "net_spin_μB": 1, "structure_in_HSE06": "One Sc lies on a 4-fold site of Si, with 4 C at 2.10 to 2.14 Å. One V lies on a 4-fold site of Si, with 4 C at 1.87 to 2.00 Å. Those two atoms are 3.09 Å apart.", "relaxation_energy_eV": {"HSE06": 0.36, "DD-r²SCAN": 0.36, "HISS": 0.4, "r²SCAN": 0.32}, "phonon_energy_meV": {"HSE06": 78, "DD-r²SCAN": 79, "HISS": 81, "r²SCAN": 76}, "Huang_Rhys_factor": {"HSE06": 4.2, "DD-r²SCAN": 4.2, "HISS": 4.6, "r²SCAN": 3.7}}], "electron_capture": {"reaction": "Sc_Si–V_Si(0) + e⁻ → Sc_Si–V_Si(-1)", "centre": "neutral", "energy_released_eV": {"HSE06": 1.56, "DD-r²SCAN": 1.79, "HISS": 2.13, "r²SCAN": 1.14}, "Marcus's_barrier_eV": {"HSE06": 1.01, "DD-r²SCAN": 1.43, "HISS": 1.87, "r²SCAN": 0.54}, "emitted_light_eV": {"HSE06": 1.2, "DD-r²SCAN": 1.43, "HISS": 1.73, "r²SCAN": 0.82}, "its_width_at_0_K_eV": {"HSE06": 0.42, "DD-r²SCAN": 0.42, "HISS": 0.45, "r²SCAN": 0.39}, "absorbed_light_that_frees_the_carrier_eV": {"HSE06": 1.92, "DD-r²SCAN": 2.15, "HISS": 2.53, "r²SCAN": 1.45}, "doubts_on_the_cross_section": "In HSE06 the capture releases over three times its relaxation energy, where one vibration gives far too little, and other routes usually take over.", "direct_multiphonon_cross_section_at_300_K_cm²": {"HSE06": 1.1e-20, "DD-r²SCAN": 3.2e-22, "HISS": 9.6e-24, "r²SCAN": 9.8e-19}, "its_range_among_the_hybrids_in_decades": 3.1, "in_HSE06": {"coupling_eV_per_u½Å": 0.026, "coupling_taken_at": "Sc_Si–V_Si(-1)", "Sommerfeld_factor_at_300_K": 1.0, "coefficient_at_300_K_cm³_per_s": 2.2e-13, "cross_section_cm²": {"150 K": 1.2e-20, "450 K": 1.8e-20}, "its_activation_energy_near_300_K_eV": 0.02}}, "hole_capture": {"reaction": "Sc_Si–V_Si(-1) + h⁺ → Sc_Si–V_Si(0)", "centre": "attractive", "energy_released_eV": {"HSE06": 1.58, "DD-r²SCAN": 1.71, "HISS": 1.55, "r²SCAN": 1.47}, "Marcus's_barrier_eV": {"HSE06": 1.04, "DD-r²SCAN": 1.27, "HISS": 0.82, "r²SCAN": 1.06}, "emitted_light_eV": {"HSE06": 1.22, "DD-r²SCAN": 1.35, "HISS": 1.15, "r²SCAN": 1.15}, "its_width_at_0_K_eV": {"HSE06": 0.42, "DD-r²SCAN": 0.42, "HISS": 0.44, "r²SCAN": 0.39}, "absorbed_light_that_frees_the_carrier_eV": {"HSE06": 1.94, "DD-r²SCAN": 2.07, "HISS": 1.95, "r²SCAN": 1.78}, "doubts_on_the_cross_section": "In HSE06 the capture releases over three times its relaxation energy, where one vibration gives far too little, and other routes usually take over. An attractive centre often captures much faster through its hydrogen-like states.", "direct_multiphonon_cross_section_at_300_K_cm²": {"HSE06": 1e-20, "DD-r²SCAN": 1.3e-21, "HISS": 6.3e-20, "r²SCAN": 1.3e-20}, "its_range_among_the_hybrids_in_decades": 1.7, "in_HSE06": {"coupling_eV_per_u½Å": 0.0067, "coupling_taken_at": "Sc_Si–V_Si(0)", "Sommerfeld_factor_at_300_K": 13.0, "coefficient_at_300_K_cm³_per_s": 9.3e-14, "cross_section_cm²": {"150 K": 1.4e-20, "450 K": 1.4e-20}, "its_activation_energy_near_300_K_eV": 0.0}}, "agreement_between_methods": {"the_level_lies": {"in the gap's upper half": "HSE06 and r²SCAN", "in the gap's lower half": "DD-r²SCAN and HISS"}, "the_lower_barrier_on_the_curves_is": {"the electron's": "HSE06 and r²SCAN", "the hole's": "DD-r²SCAN and HISS"}, "the_electron's_capture_is": {"inverted": "HSE06, DD-r²SCAN, HISS and r²SCAN"}, "the_hole's_capture_is": {"inverted": "HSE06, DD-r²SCAN, HISS and r²SCAN"}, "range_of_λ_among_the_hybrids_as_percent_of_its_mean": 12}, "atoms_in_HSE06": {"orbital_that_takes_the_carrier": "By Löwdin's projections at x = 0.5 and one k-point, which can make like atoms differ, it has 82% on V1 (mostly d), and 1% on the half of the atoms that is furthest from the defect.", "bonds_and_near_distances_that_change_most_Å_from_0_to_-1": ["C4–V1 1.935 → 1.998", "C1–V1 1.812 → 1.868", "C2–V1 1.924 → 1.969", "C3–V1 1.934 → 1.978", "Si1–C1 1.872 → 1.831", "C1–Si2 1.864 → 1.827"], "columns": "atom | place at x = 0, in Å from the defect's middle | move to x = 1, in Å | moments at x = 0 and 1, in μB | Bader charges likewise", "nearest_atoms": ["Sc1 | 0.78 1.34 -0.04 | 0.00 -0.01 0.01 | 0.00 0.00 | 1.80 1.80", "V1 | -0.78 -1.34 0.04 | 0.00 0.01 -0.02 | 0.00 0.95 | 1.71 1.64", "C1 | 0.78 -0.72 -0.66 | 0.05 0.04 -0.02 | 0.00 -0.02 | -2.20 -2.37", "C2 | -0.76 -3.16 -0.58 | 0.01 -0.04 -0.03 | 0.00 0.00 | -2.47 -2.60", "C3 | -2.34 -0.38 -0.60 | -0.05 0.02 0.00 | 0.00 0.00 | -2.49 -2.61", "C4 | -0.75 -1.31 1.97 | -0.02 0.01 0.04 | 0.00 0.00 | -2.48 -2.61", "C5 | -0.94 2.36 -0.64 | -0.01 0.00 0.00 | 0.00 0.00 | -2.76 -2.77", "C6 | 2.52 2.36 -0.63 | 0.00 0.00 0.00 | 0.00 0.00 | -2.77 -2.77", "C7 | 0.79 1.36 2.10 | 0.00 0.00 0.01 | 0.00 0.00 | -2.77 -2.77", "Si1 | 0.78 -0.47 -2.51 | 0.01 0.00 0.01 | 0.00 0.01 | 2.86 2.86", "Si2 | 2.36 -1.36 0.08 | -0.01 0.01 -0.01 | 0.00 0.01 | 2.86 2.87"]}, "curves_in_HSE06": {"columns": "x | Q in u½Å | the cell's energy in eV above its own minimum, of Sc_Si–V_Si(0) | of Sc_Si–V_Si(-1). Brackets mark a point that the curve leaves out, as one charge's electrons are changing their state there or before it, and a dash one that wasn't obtained.", "points": ["-2.95 | -1.78 | 2.610 | 4.388", "-2.19 | -1.32 | 1.409 | 2.842", "-1.46 | -0.88 | 0.608 | 1.665", "-0.72 | -0.43 | 0.144 | 0.805", "0.00 | 0.00 | 0.000 | 0.270", "0.25 | 0.15 | 0.017 | 0.151", "0.50 | 0.30 | 0.068 | 0.067", "0.75 | 0.45 | 0.151 | 0.017", "1.00 | 0.60 | 0.267 | 0.000", "1.72 | 1.04 | 0.777 | 0.138", "2.51 | 1.51 | 1.619 | 0.595", "3.33 | 2.01 | 2.785 | 1.394", "4.21 | 2.53 | 4.331 | 2.593"]}, "host_crystal": {"primitive_cell_Å": ["3.0779 0.0000 0.0000", "-1.5390 2.6655 0.0000", "0.0000 0.0000 10.0772"], "supercell_matrix": [[0, 4, 0], [2, -1, -1], [-5, -2, 0]], "nearest_image_Å": 12.3, "means_over_directions_in_r²SCAN": {"optical_permittivity": 6.64, "static_permittivity": 10.0, "mean_longitudinal_optical_phonon_meV": 121}, "masses_of_one_band_and_valley_in_HSE06": {"electron": {"density_of_states": 0.35, "harmonic_mean": 0.34}, "hole": {"density_of_states": 1.6, "harmonic_mean": 0.68}}}, "notes_on_the_results": {"notes_with_values_in_HSE06_unless_they_name_another_method": ["This Sc_Si–V_Si(0) lies 0.04 eV above the lowest that was found at that charge, which lies on the hexagonal site of Si and the quasi-cubic site of Si. The level between the two charges' lowest states, which needs a change of site, is at 1.62 eV from the valence band's edge."]}, "run_times": ["HSE06 relaxation and search for lower electronic states in our DFT code, 3 runs (160 atoms): 22 to 40 s each on one H100.", "HSE06 in our DFT code: both charges' relaxations, the points of both curves, and the searches for lower electronic states (160 atoms): 198 s on one H100.", "HSE06 relaxation of the perfect supercell, and band edges in the primitive cell, in our DFT code (160 atoms): 12 s on one H200.", "HSE06 electron–phonon couplings with the band edges in our DFT code (160 atoms): 127 s on one H100.", "DD-r²SCAN in our DFT code: both charges' relaxations, the points of both curves, and the searches for lower electronic states (160 atoms): 224 s on one H100.", "DD-r²SCAN relaxation of the perfect supercell, and band edges in the primitive cell, in our DFT code (160 atoms): 15 s on one H100.", "HISS in our DFT code: both charges' relaxations, the points of both curves, and the searches for lower electronic states (160 atoms): 250 s on one H100.", "HISS relaxation of the perfect supercell, and band edges in the primitive cell, in our DFT code (160 atoms): 33 s on one H200.", "r²SCAN in our DFT code: both charges' relaxations, the points of both curves, and the searches for lower electronic states (160 atoms): 1,006 s on 32 vCPUs (AMD EPYC 9755).", "r²SCAN relaxation of the perfect supercell, and band edges in the primitive cell, in our DFT code (160 atoms): 17 s on 32 vCPUs (AMD EPYC)."]}